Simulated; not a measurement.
{"formula": "Ba3MgTe2O9", "space_group": "P-3m1", "property": "relaxed structure and formation energy", "method": {"name": "r²SCAN", "program": "dft", "known_error": "On oxides and halides in our tests, it missed measured formation enthalpies by 0.07 eV per atom and volumes by 1% on average. Its competing phases and elements may have used one too. Put on one zero, their energies agreed within 0.13 meV per atom in nine of ten, but about one magnetic run in fifty ended in another state."}, "notes": ["A learned potential took the relaxation's first steps, and DFT finished it. No distortion of lower symmetry was looked for, except any that an order of spins or orbitals brings, so the crystal may be unstable against one.", "The values with spin–orbit coupling rest on a further run, with no atom moved. All the others leave it out.", "The hull is built from a list of measured and predicted phases of these elements, in the same method. Most of those were relaxed by a learned potential and then loosely by DFT, which in a few left the potential's cell as it was.", "A label such as Ba1 counts that element's sites, in the structure's order.", "The formation energy is relative to bcc Ba, hcp Mg, trigonal Te and O₂ molecules.", "Our list of phases has no other structure of this formula, so none was compared."], "caution": "Some of these results are doubtful; see the notes after them.", "structure": {"cell": {"a": 5.878, "c": 7.197}, "sites": [["Ba", "1a", 0, 0, 0], ["Ba", "2d", "1/3", "2/3", 0.3327], ["Mg", "1b", 0, 0, 0.5], ["Te", "2d", "1/3", "2/3", 0.8192], ["O", "3e", 0.5, 0, 0], ["O", "6i", 0.1729, 0.8271, 0.6682]], "relaxed_in": "r²SCAN", "before_relaxation": {"source": "a calculated one from the Alexandria database", "space_group": "P-3m1", "cell": {"a": 5.941, "c": 7.278}, "sites": [["Ba", "1a", 0, 0, 0], ["Ba", "2d", "1/3", "2/3", 0.3333], ["Mg", "1b", 0, 0, 0.5], ["Te", "2d", "1/3", "2/3", 0.8201], ["O", "3e", 0.5, 0, 0], ["O", "6i", 0.1727, 0.8273, 0.6686]]}}, "values": {"formation_energy_eV_per_atom": -2.283, "energy_above_hull_meV_per_atom": 96, "cohesive_energy_eV_per_atom": 4.81, "band_gap_eV": 0.0, "states_at_fermi_level_per_eV_per_atom": 0.009, "unenhanced_sommerfeld_coefficient_mJ_per_K2_per_mol_of_atoms": 0.02, "density_g_per_cm3": 6.44, "volume_Å3_per_atom": 14.35, "magnetic_order": "none", "formation_energy_with_spin_orbit_eV_per_atom": -2.274, "band_gap_with_spin_orbit_eV": 0.0, "states_at_fermi_level_with_spin_orbit_per_eV_per_atom": 0.009, "dimensions_of_bonding": 3, "is_polar": false, "nearest_neighbours_Å": {"Te–O": 1.96, "Mg–O": 2.14, "Ba–O": 2.91}, "neighbours": {"Ba1": "12 O (6 at 2.94 and 6 at 2.97 Å) [BaO₁₂ cuboctahedron]", "Ba2": "12 O (3 at 2.91, 3 at 2.93 and 6 at 2.94 Å) [BaO₁₂ cuboctahedron]", "Mg": "6 O at 2.14 Å [MgO₆ octahedron]", "Te": "6 O (3 at 1.96 and 3 at 2.14 Å) [TeO₆ octahedron]", "O1": "2 Te at 2.14 Å (180° apart) and 4 Ba (2 at 2.93 and 2 at 2.94 Å)", "O2": "1 Te at 1.96 Å, 1 Mg at 2.14 Å and 4 Ba (1 at 2.91, 2 at 2.94 and 1 at 2.97 Å)"}, "shortest_distances_of_other_pairs_Å": {"Ba–Mg": 3.6}, "lowest_mixture_of_other_formulas": [{"formula": "Ba2MgTeO6", "space_group": "Fm-3m", "share_of_atoms": 0.667, "formation_energy_eV_per_atom": -2.521, "structure_is_from": "OQMD"}, {"formula": "BaTeO3", "space_group": "P2_1/m", "share_of_atoms": 0.333, "formation_energy_eV_per_atom": -2.097, "structure_is_from": "the Materials Project"}], "energy_above_that_mixture_meV_per_atom": 96}, "notes_on_the_results": {"notes": ["The states at the Fermi level are averaged over about 0.1 eV. The mesh of k-points doesn't resolve so few, so they and the Sommerfeld coefficient are only rough.", "Through its 12 O, Ba1 shares faces with 6 Ba, 2 Mg and 6 Te, and corners with 12 Ba. Through its 12 O, Ba2 shares faces with 6 Ba, 3 Mg and 5 Te, and corners with 12 Ba. Through its 6 O, Mg shares faces with 8 Ba, and corners with 6 Te. Through its 6 O, Te shares faces with 8 Ba, and corners with 3 Mg and 3 Te (Te–O–Te 180°).", "No moments survive from a start with parallel spins.", "It has no gap, as the valence and conduction bands overlap, by at least 0.05 eV.", "With spin–orbit coupling it has no gap, as the valence and conduction bands touch. Without it there is none, as they overlap by at least 0.05 eV.", "Its bands, in r²SCAN, touch or overlap only slightly, and that functional can close a real gap."]}, "run_times": {"relaxation_and_ground_state": ["The learned potential PET-MAD, first guess at the structure, which DFT may not use (15 atoms): 12 s on 4 vCPUs (AMD EPYC).", "r²SCAN single point, 2 runs (15 atoms): 14 s (243 k-points) and 18 s (4×4×4 k-mesh, spin-polarised) on 4 vCPUs (AMD EPYC).", "r²SCAN single point (15 atoms, 525 k-points): 10 s on 16 vCPUs (AMD EPYC).", "r²SCAN relaxation (15 atoms, 4×4×4 k-mesh, 6 steps): 14 s on 4 vCPUs (AMD EPYC).", "r²SCAN single point with band energies, 2 runs (15 atoms, 288 k-points): 11 s (bands at 117 k-points) and 26 s (bands at 396 k-points) on 16 vCPUs (AMD EPYC).", "r²SCAN single point with band energies (15 atoms, 288 k-points, bands at 6 k-points): 16 s on 4 vCPUs (AMD EPYC).", "r²SCAN single point with density of states (15 atoms, 100 k-points, 800-point k-mesh for the density of states): 12 s on 16 vCPUs (AMD EPYC).", "r²SCAN+SOC single point with density of states (15 atoms, 100 k-points, 800-point k-mesh for the density of states): 48 s on 16 vCPUs (Intel Xeon).", "r²SCAN+SOC single point with band energies (15 atoms, 100 k-points, bands at 9 k-points): 13 s on 16 vCPUs (AMD EPYC).", "Together these used 37 vCPU-minutes."]}}